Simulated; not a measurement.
{"formula": "SrSn4Te6", "space_group": "P1", "property": "electric field gradients and quadrupole couplings", "method": {"name": "r²SCAN+rVV10", "program": "dft", "known_error": "In our tests on 74 crystals, 83 quadrupole couplings of various elements lay typically 10% from the measured ones, and within 25% four times in five, though small ones can be far off."}, "notes": ["The gradients are for atoms at rest. Vzz is the tensor's principal value of largest size. A coupling is the size of eQVzz/h, for the isotope's tabulated quadrupole moment Q (Stone, IAEA, INDC(NDS)-0833, 2021). A site's number counts its element's sites in the structure's order.", "Spin–orbit coupling is left out, which can move the gradients at and beside Sn and Te. In our tests it moved some heavy elements' by next to nothing, and Bi's in Bi₂Se₃ by over half."], "caution": "The crystal's structure or ground state is in some doubt; see the notes after the results.", "values": {"sites": {"Sr": {"Vzz_1e21_V_per_m2": 4.23, "asymmetry": 0.43, "Vzz_axis": "at 84° to its shortest bond (to Te)", "isotope": "87Sr", "quadrupole_coupling_size_MHz": 31.2, "highest_NQR_line_MHz": 5.13}, "Sn1": {"Vzz_1e21_V_per_m2": -9.99, "asymmetry": 0.35}, "Sn2": {"Vzz_1e21_V_per_m2": 11.8, "asymmetry": 0.6}, "Sn3": {"Vzz_1e21_V_per_m2": -4.44, "asymmetry": 0.75}, "Sn4": {"Vzz_1e21_V_per_m2": -12.0, "asymmetry": 0.39}, "Te1": {"Vzz_1e21_V_per_m2": 60.4, "asymmetry": 0.09}, "Te2": {"Vzz_1e21_V_per_m2": -35.8, "asymmetry": 0.35}, "Te3": {"Vzz_1e21_V_per_m2": 44.0, "asymmetry": 0.4}, "Te4": {"Vzz_1e21_V_per_m2": 35.4, "asymmetry": 0.66}, "Te5": {"Vzz_1e21_V_per_m2": -14.1, "asymmetry": 0.69}, "Te6": {"Vzz_1e21_V_per_m2": -13.7, "asymmetry": 0.69}}}, "structure": {"cell": {"a": 6.584, "b": 6.506, "c": 9.455, "alpha": 77.3, "beta": 76.31, "gamma": 83.43}, "sites": [["Sr", "1a", 0, 0, 0], ["Sn", "1a", 0.0875, 0.5368, 0.6503], ["Sn", "1a", 0.3386, 0.1929, 0.2315], ["Sn", "1a", 0.5983, 0.0577, 0.6539], ["Sn", "1a", 0.7262, 0.6356, 0.3169], ["Te", "1a", 0.0817, 0.5087, 0.947], ["Te", "1a", 0.1524, 0.1049, 0.6283], ["Te", "1a", 0.2738, 0.721, 0.3397], ["Te", "1a", 0.5085, 0.9309, 0.0021], ["Te", "1a", 0.6497, 0.5893, 0.6433], ["Te", "1a", 0.7489, 0.1799, 0.314]], "relaxed_in": "r²SCAN+rVV10", "starting_structure": "a calculated one from the Alexandria database"}, "ground_state": {"method": "r²SCAN+rVV10", "program": "dft", "energy_above_hull_meV_per_atom": 101, "magnetic_order": "none"}, "notes_on_the_results": {"notes": ["The remaining notes are on the crystal's structure and ground state.", "The crystal's relaxation moved far from the starting structure.", "In r²SCAN+rVV10, a gap as narrow as this crystal's is often half the real one, or less."]}, "run_times": {"this_property": ["r²SCAN+rVV10 single point with electric field gradients (11 atoms, 120 k-points): 24 s on 16 vCPUs (AMD EPYC)."]}}